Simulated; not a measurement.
{"formula": "Nb4AlSnC2", "space_group": "P-6m2", "property": "electric field gradients and quadrupole couplings", "method": {"name": "r²SCAN", "program": "dft", "known_error": "In our tests on 74 crystals, 83 quadrupole couplings of various elements lay typically 10% from the measured ones, and within 25% four times in five, though small ones can be far off."}, "notes": ["The gradients are for atoms at rest. Vzz is the tensor's principal value of largest size. A coupling is the size of eQVzz/h, for the isotope's tabulated quadrupole moment Q (Stone, IAEA, INDC(NDS)-0833, 2021). A site's number counts its element's sites in the structure's order.", "Spin–orbit coupling is left out, which can move the gradients at and beside Sn. In our tests it moved some heavy elements' by next to nothing, and Bi's in Bi₂Se₃ by over half.", "At Nb1, Nb2, Sn and C, a coarser mesh of k-points may change the gradient by up to a quarter, or by 0.04 × 10²¹ V/m² where it is small."], "structure": {"cell": {"a": 3.177, "c": 13.906}, "sites": [["Nb", "2g", 0, 0, 0.3315], ["Nb", "2h", "1/3", "2/3", 0.1589], ["Al", "1a", 0, 0, 0], ["Sn", "1d", "1/3", "2/3", 0.5], ["C", "2i", "2/3", "1/3", 0.2452]], "relaxed_in": "r²SCAN", "starting_structure": "a calculated one, made by putting other elements into a structure from the Materials Project or the Crystallography Open Database and relaxing it with the learned potential PET-OMat"}, "values": {"sites": {"Nb1": {"Vzz_1e21_V_per_m2": 3.23, "asymmetry": 0.0, "isotope": "93Nb", "quadrupole_coupling_size_MHz": 25.0, "highest_NQR_line_MHz": 4.16}, "Nb2": {"Vzz_1e21_V_per_m2": 3.26, "asymmetry": 0.0, "isotope": "93Nb", "quadrupole_coupling_size_MHz": 25.3, "highest_NQR_line_MHz": 4.21}, "Al": {"Vzz_1e21_V_per_m2": -4.3, "asymmetry": 0.0, "Vzz_axis": "along c", "isotope": "27Al", "quadrupole_coupling_size_MHz": 15.3, "highest_NQR_line_MHz": 4.58}, "Sn": {"Vzz_1e21_V_per_m2": -25.7, "asymmetry": 0.0}, "C": {"Vzz_1e21_V_per_m2": 0.06, "asymmetry": 0.0}}}, "ground_state": {"method": "r²SCAN", "program": "dft", "energy_above_hull_meV_per_atom": 17, "magnetic_order": "none"}, "notes_on_the_results": {"notes": ["By Löwdin's projections, Al's p orbital along the axis of Vzz holds 0.95 electrons, and the two across it 0.65 each on average. These counts move charge from anions to cations, so they compare only between sites with like neighbours, and to about 0.03 electron. In our tests such counts followed large changes of a gradient, but not always those of about 10%."]}, "run_times": {"this_property": ["r²SCAN single point with electric field gradients (8 atoms, 4,056 k-points): 15 s on 16 vCPUs (AMD EPYC).", "r²SCAN single point with electric field gradients (8 atoms, 2,000 k-points): 19 s on 4 vCPUs (AMD EPYC).", "r²SCAN single point (8 atoms, 1,024 k-points): 24 s on 4 vCPUs (AMD EPYC).", "Together these used 6.9 vCPU-minutes."]}}